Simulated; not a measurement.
{"formula": "GdHCl2", "space_group": "P6_3/mmc", "property": "refractive index and optical absorption", "method": {"name": "r²SCAN+rVV10 by independent particles, moved to HSE06's gap, without excitons, local fields, phonons or spin–orbit coupling", "program": "dft", "known_error": "We have no test on magnets, and in our tests on 54 other crystals with direct gaps over 1.2 eV, it missed the refractive index measured below the gap by 3% on average."}, "notes": ["In a magnet one shift for all transitions is crude, and those within an ion's own shell, which colour many such crystals, are missing. Local fields would lower the index and the absorption most for light polarised perpendicular to its layers. In our tests on four layered semiconductors, that index less the one within the layers was 0.2 to 0.6 too high, so a large birefringence may be half the real one, and a small one many times too small or of the wrong sign. r²SCAN+rVV10 misplaces the f levels of Gd, so the transitions from or to them are unreliable.", "The onsets rest on HSE06's gap, which is too narrow in such halides, and leave out excitons, which lower a real edge and so take back part of that error. In our tests on five, that gap lay from 1.5 eV under the measured edge of absorption to 0.3 above it.", "The remaining notes are on the crystal's structure and ground state.", "The gap of a halide in r²SCAN+rVV10 is typically 25 to 35% too narrow, by our tests.", "r²SCAN+rVV10 can choose the wrong magnetic order, or give one to a crystal that really has none."], "caution": "Some of these results are doubtful; see the notes after them.", "structure": {"cell": {"a": 3.782, "c": 12.927}, "sites": [["Gd", "2b", 0, 0, 0.25], ["H", "2c", "1/3", "2/3", 0.25], ["Cl", "4f", "1/3", "2/3", 0.6139]], "relaxed_in": "r²SCAN+rVV10", "starting_structure": "a calculated one from the Open Quantum Materials Database"}, "values": {"refractive_index_at_long_wavelengths": 1.92, "electronic_permittivity": 3.68, "refractive_index_at_589_nm": 1.95, "refractive_index_at_589_nm_by_polarisation": {"across c": 1.99, "along c": 1.87}, "birefringence_at_long_wavelengths": 0.11, "birefringence_at_589_nm": 0.121, "abbe_number": 39, "onset_of_direct_absorption_at_1_per_μm_eV": 5.4, "onset_above_band_gap_eV": 0.06, "onset_of_direct_absorption_at_10_per_μm_eV": 5.57, "direct_absorption_at_589_nm_per_μm": 0, "efficiency_of_an_ideal_solar_cell_0.5_μm_thick_by_direct_absorption_percent": 0.0}, "ground_state": {"method": "r²SCAN+rVV10", "program": "dft", "energy_above_hull_meV_per_atom": 0, "magnetic_order": "antiferromagnetic"}, "notes_on_the_results": {"notes": ["Every transition is moved up by 1.52 eV, which makes the least direct gap 5.34 eV, as in HSE06. That is also its band gap.", "The transition across r²SCAN+rVV10's least direct gap is weak: its Kane energy 2|p|²/m is 0.03 eV, as a mean over polarisations (0.00 across c and 0.08 along c). That is summed over the 3 transitions within about 0.03 eV of the lowest. The first transition at that point whose mean Kane energy is 1 eV or more lies 1.01 eV higher.", "The polarisations' onsets lie close together: their spread, from where one reaches 1 per μm to where all do, is 0.07 eV.", "Up to 12 eV, the mean ε₂, smoothed by 0.1 eV, has peaks of 1.4 at 6.0 eV, 3.4 at 6.8 eV, 5.5 at 8.4 eV and 6.4 at 9.5 eV.", "The order of its spins splits polarisations that the given structure makes alike, so the spread of the onsets is unsure, and the birefringence may owe something to that order."]}, "run_times": {"this_property": ["HSE06 single point with band energies (16 atoms, 20 k-points, bands at 6 k-points, spin-polarised): 62 s on 16 vCPUs (Intel Xeon).", "r²SCAN+rVV10 single point with independent-particle optics (16 atoms, 150 k-points, 176 bands, k·p interpolation between the k-points, spin-polarised): 74 s on 16 vCPUs (AMD EPYC).", "r²SCAN+rVV10 single point with independent-particle optics (16 atoms, 150 k-points, 1 k-point for the optics, 81 empty bands, spin-polarised): 33 s on 16 vCPUs (AMD EPYC).", "Together these used 45 vCPU-minutes."]}}